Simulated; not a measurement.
{"material": "amorphous Ge₀.₇Si₀.₃O₂ on Ge₇Sn", "family": "amorphous insulators on silicon, germanium and other cubic channels", "design": {"channel": "Ge7Sn", "host": "Ge", "guest": "Si", "share": 0.3, "nitrogen": 0}, "what": "one periodic stack of amorphous Ge₀.₇Si₀.₃O₂ and Ge₇Sn(001), with two interfaces", "formula": "Sn12Ge111O116Si15", "method": "A stack is periodic, with two abrupt interfaces on Ge₇Sn(001), and has no native oxide, interlayer, hydrogen or fixed charge. The insulator has just enough extra anions to take the electrons of the faces' cut bonds. The channel is an unstrained, ordered cell of eight atoms, and not a random alloy. The insulator was melted and quenched between the faces by the learned potential PET-MAD, with every mass set to 25 u, under restraints that keep the channel whole, its back bonds free of anions, the anions apart and the film unpolarised. Then r²SCAN relaxed it for up to about eight steps at one k-point, with the channel's inner planes held, and lined up the two sides by the potentials at their atoms. The insulator's edges are medians over 6 cells of the glass alone, which PET-MAD quenched and r²SCAN relaxed. They are from PBE0 with 1/ε∞ of exact exchange, in one snapshot of PET-MAD's zero-point and 300 K vibrations. The channel's edges are HSE06's at r²SCAN's lattice, with the valence edge raised as spin–orbit coupling raises r²SCAN's. The code is our DFT code, but for the channel's lattice and spin–orbit shift and the glass's ε∞, which are VASP's.", "check_against_measurements": {"summary": "This method failed its check, against internal photoemission from one group on 12 channels and photoemission from seven groups on silicon. Between channels, a change in the insulator's conduction edge over the channel's valence edge was 0.68 eV off (root mean square), where 0.5 was allowed and predicting no change gives 0.70. A change of insulator was 0.69 eV off for electrons, against 0.64, and 0.87 for holes, against 0.92. Without silica, both were about twice as far off as predicting no change. Against internal photoemission, the conduction edges of insulators other than silica lay 0.5 eV too low on silicon, on average, and 0.5 eV too high on germanium. Barriers for holes were 0.7 eV too high on average, and Al₂O₃'s and HfO₂'s on silicon 0.9 to 2.3 eV too high. Nine of the alloy channels weren't compared, SiGe among them. The channel's gap, which the barrier for electrons subtracts, is unchecked, as are the density, the permittivity and the bonds.", "properties": {}}, "caveats": ["The potential feels no long-range field, and it sets where the ions near the interface end up, and so the interface's dipole. Melting eight pairs again in r²SCAN moved their mean barriers by up to 0.7 eV, and the standard errors leave that out.", "A stack has a gap if r²SCAN gives it over 0.3 eV at its one k-point. The others are averaged in, and the mean is unsound if they are the majority.", "By our own rule, a cell is partly crystallised if its cations' strongest Bragg peak is over half a perfect crystal's. Glassy ones have 0.15 to 0.4 of it, and some lie between.", "The hybrid's gaps of these glasses can miss those of real films by about 2 eV either way. Silica's is 9.9 eV against a measured 8.9 (Afanas'ev and Stesmans, 2000)."], "caution": "Some of these results are doubtful; see the notes after them.", "this_stack": {"electron_barrier_ev": 2.796, "hole_barrier_ev": 4.635, "r2scan_gap_at_one_k_point_ev": 0.404}, "mean_of_all_stacks": {"electron_barrier_ev": 2.435, "hole_barrier_ev": 4.993, "percent_with_a_gap": 50.0}, "partly_crystallised": false, "strongest_bragg_peak_of_the_cations": 0.189, "mean_atom_of_the_channel_faces": {"bonds_to_insulator_anions": 2.312, "bonds_to_insulator_cations": 0.0, "bonds_along_the_face": 0.0, "share_with_under_four_bonds": 0.062}, "largest_force_left_ev_angstrom": 0.075, "quench_ps": 13.8, "structure_from_learned_potential": {"lattice_angstrom": [[11.592, 0.0, 0.0], [0.0, 11.592, 0.0], [0.0, 0.0, 35.179]], "sites_fractional": [["Ge", 0.0229, 0.9938, 0.4086], ["Ge", 0.2137, 0.205, 0.4326], ["Ge", 0.0582, 0.5744, 0.4249], ["Ge", 0.2682, 0.7577, 0.4016], ["Ge", 0.4654, 0.96, 0.4093], ["Ge", 0.7479, 0.2759, 0.4157], ["Ge", 0.4923, 0.4311, 0.4314], ["Ge", 0.788, 0.8486, 0.4175], ["Ge", 0.1295, 0.3811, 0.3792], ["Sn", 0.36, 0.137, 0.3748], ["Ge", 0.1348, 0.8766, 0.364], ["Sn", 0.404, 0.5984, 0.3745], ["Ge", 0.6188, 0.3831, 0.3714], ["Sn", 0.877, 0.1322, 0.3744], ["Ge", 0.6249, 0.8759, 0.3682], ["Sn", 0.873, 0.6445, 0.381], ["Ge", 0.0081, 0.2639, 0.3318], ["Ge", 0.2514, 0.0042, 0.3269], ["Ge", 0.0007, 0.7509, 0.3297], ["Ge", 0.248, 0.4941, 0.3317], ["Ge", 0.501, 0.2546, 0.3307], ["Ge", 0.7475, 0.0042, 0.3294], ["Ge", 0.5049, 0.748, 0.329], ["Ge", 0.753, 0.5058, 0.3325], ["Ge", 0.125, 0.125, 0.2897], ["Ge", 0.375, 0.375, 0.2897], ["Ge", 0.125, 0.625, 0.2897], ["Ge", 0.375, 0.875, 0.2897], ["Ge", 0.625, 0.125, 0.2897], ["Ge", 0.875, 0.375, 0.2897], ["Ge", 0.625, 0.625, 0.2897], ["Ge", 0.875, 0.875, 0.2897], ["Ge", 0.0041, 0.9959, 0.2499], ["Ge", 0.2459, 0.2541, 0.2499], ["Ge", 0.0041, 0.4959, 0.2499], ["Ge", 0.2459, 0.7541, 0.2499], ["Ge", 0.5041, 0.9959, 0.2499], ["Ge", 0.7459, 0.2541, 0.2499], ["Ge", 0.5041, 0.4959, 0.2499], ["Ge", 0.7459, 0.7541, 0.2499], ["Ge", 0.125, 0.375, 0.2073], ["Sn", 0.375, 0.125, 0.2073], ["Ge", 0.125, 0.875, 0.2073], ["Sn", 0.375, 0.625, 0.2073], ["Ge", 0.625, 0.375, 0.2073], ["Sn", 0.875, 0.125, 0.2073], ["Ge", 0.625, 0.875, 0.2073], ["Sn", 0.875, 0.625, 0.2073], ["Ge", 0.0041, 0.2541, 0.1648], ["Ge", 0.2459, 0.9959, 0.1648], ["Ge", 0.0041, 0.7541, 0.1648], ["Ge", 0.2459, 0.4959, 0.1648], ["Ge", 0.5041, 0.2541, 0.1648], ["Ge", 0.7459, 0.9959, 0.1648], ["Ge", 0.5041, 0.7541, 0.1648], ["Ge", 0.7459, 0.4959, 0.1648], ["Ge", 0.125, 0.125, 0.1249], ["Ge", 0.375, 0.375, 0.1249], ["Ge", 0.125, 0.625, 0.1249], ["Ge", 0.375, 0.875, 0.1249], ["Ge", 0.625, 0.125, 0.1249], ["Ge", 0.875, 0.375, 0.1249], ["Ge", 0.625, 0.625, 0.1249], ["Ge", 0.875, 0.875, 0.1249], ["Ge", 0.0018, 0.9976, 0.0836], ["Ge", 0.2536, 0.2438, 0.0856], ["Ge", 0.0112, 0.4921, 0.0844], ["Ge", 0.246, 0.7531, 0.0831], ["Ge", 0.5078, 0.9933, 0.0842], ["Ge", 0.7463, 0.2511, 0.0854], ["Ge", 0.5036, 0.5023, 0.0839], ["Ge", 0.7438, 0.754, 0.0845], ["Ge", 0.1368, 0.3648, 0.0441], ["Sn", 0.3702, 0.1057, 0.0381], ["Ge", 0.128, 0.8828, 0.041], ["Sn", 0.3793, 0.6316, 0.0378], ["Ge", 0.6342, 0.3802, 0.0449], ["Sn", 0.854, 0.1079, 0.0402], ["Ge", 0.645, 0.8907, 0.0402], ["Sn", 0.8754, 0.6208, 0.044], ["Ge", 0.9896, 0.2595, 0.0056], ["Ge", 0.2576, 0.9581, 0.9849], ["Ge", 0.9855, 0.7713, 0.0032], ["Ge", 0.2898, 0.4498, 0.0007], ["Ge", 0.5074, 0.2597, 0.007], ["Ge", 0.79, 0.9868, 0.9768], ["Ge", 0.4887, 0.7999, 0.9984], ["Ge", 0.7833, 0.4642, 0.9993], ["O", 0.722, 0.1889, 0.5944], ["Ge", 0.4214, 0.9514, 0.6164], ["Si", 0.3988, 0.4801, 0.7627], ["O", 0.8281, 0.194, 0.7427], ["O", 0.8131, 0.9613, 0.8715], ["O", 0.3742, 0.1312, 0.7851], ["Ge", 0.7535, 0.3219, 0.739], ["O", 0.9736, 0.0485, 0.7825], ["O", 0.1119, 0.0874, 0.4385], ["O", 0.9565, 0.7026, 0.699], ["O", 0.9806, 0.8742, 0.9138], ["O", 0.0193, 0.9404, 0.6353], ["O", 0.3776, 0.9636, 0.6646], ["Ge", 0.7342, 0.451, 0.481], ["Ge", 0.5529, 0.5919, 0.7061], ["Si", 0.0583, 0.8232, 0.6143], ["Ge", 0.6147, 0.7923, 0.688], ["Ge", 0.7679, 0.5767, 0.7861], ["O", 0.9392, 0.8767, 0.4297], ["Ge", 0.9848, 0.0914, 0.5172], ["Ge", 0.4471, 0.987, 0.7077], ["O", 0.6069, 0.5757, 0.8953], ["O", 0.2214, 0.2654, 0.9113], ["Si", 0.166, 0.5355, 0.737], ["O", 0.0232, 0.5619, 0.4738], ["O", 0.1137, 0.7421, 0.5135], ["Ge", 0.0426, 0.6226, 0.6675], ["O", 0.1872, 0.3244, 0.4645], ["O", 0.839, 0.0893, 0.9424], ["Si", 0.985, 0.6979, 0.7448], ["O", 0.3675, 0.5251, 0.8049], ["O", 0.946, 0.7589, 0.5951], ["O", 0.9011, 0.1501, 0.5523], ["O", 0.218, 0.2837, 0.8238], ["Ge", 0.4774, 0.2124, 0.757], ["O", 0.0185, 0.6865, 0.9625], ["O", 0.4074, 0.9214, 0.8177], ["O", 0.2149, 0.5335, 0.5118], ["O", 0.8144, 0.6918, 0.9126], ["O", 0.484, 0.7095, 0.6839], ["O", 0.1209, 0.6632, 0.7488], ["O", 0.9726, 0.5457, 0.6313], ["O", 0.3633, 0.9219, 0.7417], ["Si", 0.7715, 0.4312, 0.5682], ["O", 0.3634, 0.8766, 0.8966], ["Ge", 0.9566, 0.1673, 0.9242], ["O", 0.13, 0.4534, 0.7722], ["Ge", 0.2551, 0.4104, 0.9123], ["O", 0.4019, 0.3426, 0.7614], ["O", 0.8394, 0.8194, 0.5123], ["O", 0.3892, 0.457, 0.8957], ["O", 0.1209, 0.731, 0.6427], ["O", 0.5596, 0.477, 0.6744], ["Si", 0.8614, 0.2131, 0.5907], ["O", 0.8016, 0.5663, 0.5737], ["Ge", 0.7302, 0.7267, 0.4945], ["Ge", 0.5318, 0.4511, 0.8827], ["Si", 0.1633, 0.6149, 0.8778], ["O", 0.892, 0.3639, 0.9875], ["Ge", 0.7513, 0.5556, 0.9082], ["O", 0.0461, 0.1986, 0.9631], ["O", 0.8741, 0.352, 0.5861], ["O", 0.6099, 0.206, 0.9728], ["O", 0.3325, 0.7406, 0.7822], ["O", 0.6936, 0.7736, 0.449], ["O", 0.4927, 0.2507, 0.5823], ["O", 0.6299, 0.1054, 0.8932], ["O", 0.2235, 0.0392, 0.9437], ["O", 0.1192, 0.1589, 0.5166], ["Ge", 0.6843, 0.9652, 0.8968], ["O", 0.5189, 0.0229, 0.4527], ["Ge", 0.2491, 0.0829, 0.5124], ["O", 0.0013, 0.079, 0.6998], ["Ge", 0.3306, 0.7699, 0.9302], ["O", 0.5209, 0.539, 0.7508], ["Si", 0.4245, 0.2391, 0.543], ["Si", 0.1249, 0.8662, 0.5338], ["O", 0.5878, 0.4557, 0.4697], ["O", 0.0255, 0.5648, 0.5499], ["O", 0.9384, 0.1702, 0.6262], ["O", 0.5874, 0.9254, 0.7089], ["O", 0.2536, 0.6589, 0.91], ["Ge", 0.0419, 0.9196, 0.7933], ["O", 0.5972, 0.8734, 0.8698], ["O", 0.7658, 0.3764, 0.6909], ["O", 0.6029, 0.2097, 0.7864], ["O", 0.6806, 0.6771, 0.7139], ["O", 0.9694, 0.8226, 0.7643], ["Ge", 0.4549, 0.847, 0.8579], ["O", 0.7334, 0.5007, 0.9543], ["O", 0.4072, 0.3594, 0.9856], ["O", 0.6531, 0.4044, 0.591], ["Ge", 0.5652, 0.2001, 0.9248], ["O", 0.2345, 0.9345, 0.5147], ["O", 0.9053, 0.6006, 0.764], ["O", 0.8792, 0.8658, 0.9849], ["O", 0.7627, 0.4206, 0.775], ["O", 0.3203, 0.135, 0.4702], ["O", 0.463, 0.7351, 0.9526], ["Ge", 0.7536, 0.0711, 0.471], ["Si", 0.3377, 0.6545, 0.8181], ["O", 0.5206, 0.2053, 0.5111], ["O", 0.3584, 0.8609, 0.4263], ["O", 0.337, 0.1305, 0.5492], ["O", 0.5752, 0.4274, 0.8353], ["O", 0.0097, 0.0806, 0.8872], ["O", 0.7465, 0.9972, 0.4277], ["Ge", 0.3348, 0.1863, 0.8289], ["O", 0.0125, 0.9477, 0.5273], ["Ge", 0.7004, 0.9506, 0.6274], ["O", 0.1697, 0.68, 0.4314], ["Ge", 0.9598, 0.727, 0.9187], ["Ge", 0.2806, 0.4173, 0.49], ["O", 0.8228, 0.4832, 0.8707], ["O", 0.0335, 0.6603, 0.8821], ["O", 0.354, 0.3507, 0.5278], ["O", 0.8129, 0.389, 0.4435], ["Ge", 0.7343, 0.8967, 0.5391], ["O", 0.7548, 0.3857, 0.5247], ["Ge", 0.9394, 0.6101, 0.5877], ["O", 0.1136, 0.516, 0.694], ["O", 0.4645, 0.1339, 0.715], ["O", 0.0751, 0.2415, 0.7551], ["Si", 0.6279, 0.3577, 0.6816], ["Ge", 0.0993, 0.3254, 0.796], ["O", 0.7739, 0.9379, 0.584], ["O", 0.1456, 0.8533, 0.5793], ["Ge", 0.6041, 0.2782, 0.8306], ["O", 0.6828, 0.927, 0.9457], ["O", 0.4605, 0.2742, 0.4319], ["O", 0.9147, 0.2957, 0.9032], ["O", 0.4661, 0.2355, 0.8508], ["O", 0.1907, 0.9232, 0.7892], ["O", 0.7494, 0.2554, 0.8434], ["O", 0.6021, 0.3011, 0.724], ["Ge", 0.969, 0.1414, 0.744], ["O", 0.0113, 0.8967, 0.8409], ["O", 0.5999, 0.3361, 0.9072], ["Si", 0.3223, 0.8806, 0.7827], ["O", 0.6812, 0.8088, 0.644], ["O", 0.6955, 0.0217, 0.5133], ["O", 0.6753, 0.1974, 0.4557], ["O", 0.9738, 0.3394, 0.8238], ["O", 0.792, 0.0146, 0.6608], ["O", 0.22, 0.4676, 0.957], ["O", 0.3653, 0.4812, 0.4542], ["O", 0.2903, 0.088, 0.8645], ["O", 0.1585, 0.4755, 0.8812], ["O", 0.3048, 0.5277, 0.7324], ["Ge", 0.9379, 0.0494, 0.6561], ["Ge", 0.2917, 0.1322, 0.912], ["Si", 0.9518, 0.9553, 0.8774], ["O", 0.9003, 0.1088, 0.4762], ["O", 0.4119, 0.9368, 0.9947], ["Si", 0.0935, 0.6035, 0.5118], ["O", 0.7836, 0.5898, 0.4894], ["O", 0.437, 0.6992, 0.8476], ["O", 0.5921, 0.2706, 0.6485], ["O", 0.2108, 0.6566, 0.8371], ["Ge", 0.4906, 0.1652, 0.465], ["O", 0.2349, 0.817, 0.9656], ["Ge", 0.8658, 0.3413, 0.8587], ["O", 0.5664, 0.0135, 0.6218], ["O", 0.6317, 0.783, 0.5294], ["O", 0.4248, 0.1549, 0.9334], ["Si", 0.6138, 0.2748, 0.6034]]}, "structure_after_r2scan": {"lattice_angstrom": [[11.592, 0.0, 0.0], [0.0, 11.592, 0.0], [0.0, 0.0, 35.179]], "sites_fractional": [["Ge", 0.0303, 0.9741, 0.4091], ["Ge", 0.2315, 0.1633, 0.4385], ["Ge", 0.0672, 0.5659, 0.4261], ["Ge", 0.2753, 0.7468, 0.4008], ["Ge", 0.4711, 0.9476, 0.4106], ["Ge", 0.7617, 0.2546, 0.415], ["Ge", 0.5068, 0.4042, 0.4305], ["Ge", 0.7932, 0.8319, 0.4164], ["Ge", 0.1413, 0.3859, 0.3766], ["Sn", 0.3617, 0.1252, 0.376], ["Ge", 0.1405, 0.8639, 0.3637], ["Sn", 0.4172, 0.5948, 0.3749], ["Ge", 0.625, 0.3622, 0.3729], ["Sn", 0.8952, 0.1212, 0.3736], ["Ge", 0.6285, 0.8712, 0.3673], ["Sn", 0.8805, 0.6333, 0.3799], ["Ge", 0.0136, 0.2677, 0.3316], ["Ge", 0.2485, 0.0, 0.3269], ["Ge", 0.0006, 0.7471, 0.3287], ["Ge", 0.2549, 0.5031, 0.3306], ["Ge", 0.4979, 0.2495, 0.3308], ["Ge", 0.7499, 0.0036, 0.3298], ["Ge", 0.5031, 0.7476, 0.3283], ["Ge", 0.7499, 0.4999, 0.3335], ["Ge", 0.125, 0.125, 0.2897], ["Ge", 0.375, 0.375, 0.2897], ["Ge", 0.125, 0.625, 0.2897], ["Ge", 0.375, 0.875, 0.2897], ["Ge", 0.625, 0.125, 0.2897], ["Ge", 0.875, 0.375, 0.2897], ["Ge", 0.625, 0.625, 0.2897], ["Ge", 0.875, 0.875, 0.2897], ["Ge", 0.0041, 0.9959, 0.2499], ["Ge", 0.2459, 0.2541, 0.2499], ["Ge", 0.0041, 0.4959, 0.2499], ["Ge", 0.2459, 0.7541, 0.2499], ["Ge", 0.5041, 0.9959, 0.2499], ["Ge", 0.7459, 0.2541, 0.2499], ["Ge", 0.5041, 0.4959, 0.2499], ["Ge", 0.7459, 0.7541, 0.2499], ["Ge", 0.125, 0.375, 0.2073], ["Sn", 0.375, 0.125, 0.2073], ["Ge", 0.125, 0.875, 0.2073], ["Sn", 0.375, 0.625, 0.2073], ["Ge", 0.625, 0.375, 0.2073], ["Sn", 0.875, 0.125, 0.2073], ["Ge", 0.625, 0.875, 0.2073], ["Sn", 0.875, 0.625, 0.2073], ["Ge", 0.0041, 0.2541, 0.1648], ["Ge", 0.2459, 0.9959, 0.1648], ["Ge", 0.0041, 0.7541, 0.1648], ["Ge", 0.2459, 0.4959, 0.1648], ["Ge", 0.5041, 0.2541, 0.1648], ["Ge", 0.7459, 0.9959, 0.1648], ["Ge", 0.5041, 0.7541, 0.1648], ["Ge", 0.7459, 0.4959, 0.1648], ["Ge", 0.125, 0.125, 0.1249], ["Ge", 0.375, 0.375, 0.1249], ["Ge", 0.125, 0.625, 0.1249], ["Ge", 0.375, 0.875, 0.1249], ["Ge", 0.625, 0.125, 0.1249], ["Ge", 0.875, 0.375, 0.1249], ["Ge", 0.625, 0.625, 0.1249], ["Ge", 0.875, 0.875, 0.1249], ["Ge", 0.9946, 0.0046, 0.085], ["Ge", 0.2483, 0.2407, 0.0842], ["Ge", 0.0102, 0.4915, 0.0849], ["Ge", 0.2431, 0.7542, 0.0835], ["Ge", 0.5175, 0.9862, 0.0867], ["Ge", 0.7448, 0.2525, 0.0857], ["Ge", 0.5003, 0.5063, 0.084], ["Ge", 0.7405, 0.7535, 0.0844], ["Ge", 0.1328, 0.365, 0.0434], ["Sn", 0.3916, 0.1052, 0.0424], ["Ge", 0.1145, 0.8837, 0.0438], ["Sn", 0.371, 0.6321, 0.037], ["Ge", 0.6294, 0.3816, 0.0461], ["Sn", 0.8568, 0.1182, 0.0393], ["Ge", 0.64, 0.8874, 0.0381], ["Sn", 0.8709, 0.6183, 0.0449], ["Ge", 0.9852, 0.2674, 0.0044], ["Ge", 0.2241, 0.9551, 0.9869], ["Ge", 0.9745, 0.7718, 0.0057], ["Ge", 0.2817, 0.4512, 0.0014], ["Ge", 0.5033, 0.2666, 0.0068], ["Ge", 0.7749, 0.984, 0.9821], ["Ge", 0.4676, 0.8122, 0.0029], ["Ge", 0.7746, 0.4657, 0.0005], ["O", 0.7274, 0.1728, 0.5957], ["Ge", 0.4123, 0.951, 0.6158], ["Si", 0.3809, 0.4774, 0.7649], ["O", 0.8096, 0.1885, 0.7434], ["O", 0.7989, 0.9493, 0.8751], ["O", 0.3549, 0.1276, 0.7862], ["Ge", 0.7399, 0.3203, 0.7408], ["O", 0.9635, 0.0513, 0.786], ["O", 0.1175, 0.0589, 0.4418], ["O", 0.9369, 0.6908, 0.7007], ["O", 0.9761, 0.8701, 0.9149], ["O", 0.0109, 0.9253, 0.6371], ["O", 0.3668, 0.9651, 0.6642], ["Ge", 0.7423, 0.4312, 0.4801], ["Ge", 0.5342, 0.5853, 0.7069], ["Si", 0.0545, 0.8078, 0.6171], ["Ge", 0.5907, 0.7878, 0.6897], ["Ge", 0.7445, 0.5745, 0.7884], ["O", 0.9448, 0.8589, 0.4296], ["Ge", 0.9973, 0.0636, 0.5218], ["Ge", 0.4292, 0.9867, 0.7084], ["O", 0.5978, 0.576, 0.896], ["O", 0.2192, 0.265, 0.9109], ["Si", 0.1459, 0.5296, 0.7407], ["O", 0.0339, 0.5519, 0.4753], ["O", 0.1408, 0.7181, 0.5179], ["Ge", 0.0265, 0.61, 0.6704], ["O", 0.1966, 0.295, 0.4632], ["O", 0.8243, 0.0838, 0.946], ["Si", 0.9665, 0.6977, 0.7465], ["O", 0.3513, 0.5257, 0.8068], ["O", 0.9491, 0.7408, 0.5948], ["O", 0.9128, 0.1056, 0.5595], ["O", 0.1965, 0.2732, 0.8248], ["Ge", 0.4582, 0.2095, 0.7587], ["O", 0.0098, 0.6855, 0.9653], ["O", 0.3983, 0.9216, 0.8173], ["O", 0.2277, 0.5054, 0.5093], ["O", 0.8061, 0.6877, 0.9157], ["O", 0.4606, 0.7033, 0.6867], ["O", 0.1006, 0.658, 0.7514], ["O", 0.9676, 0.5312, 0.6326], ["O", 0.3413, 0.9229, 0.7417], ["Si", 0.7881, 0.4089, 0.5663], ["O", 0.3432, 0.8785, 0.8954], ["Ge", 0.937, 0.1626, 0.9256], ["O", 0.1111, 0.4514, 0.7768], ["Ge", 0.2485, 0.41, 0.9137], ["O", 0.3838, 0.34, 0.7637], ["O", 0.8448, 0.7968, 0.5142], ["O", 0.384, 0.4624, 0.9009], ["O", 0.1104, 0.7174, 0.6475], ["O", 0.5459, 0.4718, 0.6748], ["Si", 0.8681, 0.1901, 0.5926], ["O", 0.8202, 0.5439, 0.5693], ["Ge", 0.7374, 0.7062, 0.4937], ["Ge", 0.5213, 0.4527, 0.8833], ["Si", 0.1558, 0.6143, 0.8799], ["O", 0.8902, 0.3754, 0.9876], ["Ge", 0.7409, 0.553, 0.9101], ["O", 0.0343, 0.2039, 0.9613], ["O", 0.8896, 0.3253, 0.5828], ["O", 0.6032, 0.2131, 0.9723], ["O", 0.3185, 0.7411, 0.7831], ["O", 0.7015, 0.7564, 0.4487], ["O", 0.5034, 0.2486, 0.5822], ["O", 0.6215, 0.1022, 0.8945], ["O", 0.2091, 0.0463, 0.9473], ["O", 0.1291, 0.1349, 0.5228], ["Ge", 0.671, 0.9606, 0.9006], ["O", 0.5293, 0.0021, 0.4542], ["Ge", 0.2609, 0.0615, 0.5181], ["O", 0.9842, 0.0605, 0.704], ["Ge", 0.3175, 0.776, 0.9306], ["O", 0.5031, 0.533, 0.7517], ["Si", 0.439, 0.2225, 0.5429], ["Si", 0.1411, 0.8427, 0.5379], ["O", 0.5951, 0.4335, 0.4707], ["O", 0.0489, 0.544, 0.5527], ["O", 0.9336, 0.1578, 0.6317], ["O", 0.5674, 0.921, 0.7109], ["O", 0.2467, 0.6572, 0.9125], ["Ge", 0.0282, 0.9188, 0.7946], ["O", 0.5813, 0.8725, 0.8728], ["O", 0.7556, 0.3804, 0.6937], ["O", 0.5831, 0.2074, 0.7877], ["O", 0.6602, 0.6728, 0.7147], ["O", 0.9599, 0.8285, 0.7623], ["Ge", 0.4415, 0.8483, 0.8583], ["O", 0.7164, 0.4958, 0.9556], ["O", 0.3984, 0.3605, 0.986], ["O", 0.673, 0.3903, 0.5915], ["Ge", 0.5552, 0.1983, 0.9251], ["O", 0.2544, 0.9134, 0.5232], ["O", 0.8818, 0.6118, 0.7688], ["O", 0.8737, 0.8675, 0.9853], ["O", 0.7533, 0.4184, 0.7768], ["O", 0.3262, 0.1034, 0.475], ["O", 0.4513, 0.7662, 0.9547], ["Ge", 0.7728, 0.0468, 0.473], ["Si", 0.3241, 0.6565, 0.8193], ["O", 0.5377, 0.1748, 0.5142], ["O", 0.3596, 0.8544, 0.4265], ["O", 0.3489, 0.1195, 0.5533], ["O", 0.5561, 0.4256, 0.8353], ["O", 0.9911, 0.0772, 0.8884], ["O", 0.7577, 0.9804, 0.4293], ["Ge", 0.316, 0.1804, 0.8305], ["O", 0.0282, 0.9179, 0.5261], ["Ge", 0.6871, 0.9385, 0.6278], ["O", 0.172, 0.6759, 0.4314], ["Ge", 0.9515, 0.7243, 0.9214], ["Ge", 0.2928, 0.3911, 0.4861], ["O", 0.8076, 0.4798, 0.8717], ["O", 0.0245, 0.6532, 0.8856], ["O", 0.3736, 0.3296, 0.523], ["O", 0.822, 0.3691, 0.4429], ["Ge", 0.7359, 0.8713, 0.5402], ["O", 0.7653, 0.3631, 0.5232], ["Ge", 0.9516, 0.5917, 0.5872], ["O", 0.0921, 0.5039, 0.6984], ["O", 0.448, 0.1334, 0.7162], ["O", 0.051, 0.245, 0.7549], ["Si", 0.62, 0.356, 0.6826], ["Ge", 0.0791, 0.3193, 0.7977], ["O", 0.7648, 0.9113, 0.5861], ["O", 0.1488, 0.8362, 0.5841], ["Ge", 0.5842, 0.2754, 0.832], ["O", 0.6671, 0.9258, 0.9495], ["O", 0.4732, 0.2473, 0.4356], ["O", 0.8858, 0.2882, 0.905], ["O", 0.4464, 0.2325, 0.8522], ["O", 0.1777, 0.9233, 0.7927], ["O", 0.7307, 0.2526, 0.8427], ["O", 0.59, 0.2998, 0.7249], ["Ge", 0.9509, 0.1366, 0.7457], ["O", 0.9929, 0.8916, 0.8416], ["O", 0.5882, 0.3314, 0.9047], ["Si", 0.3081, 0.8814, 0.7836], ["O", 0.6505, 0.8008, 0.6447], ["O", 0.7068, 0.9987, 0.5142], ["O", 0.6915, 0.1756, 0.4581], ["O", 0.9566, 0.3312, 0.8265], ["O", 0.7826, 0.994, 0.6616], ["O", 0.2063, 0.4622, 0.9583], ["O", 0.3731, 0.4542, 0.4489], ["O", 0.2748, 0.0822, 0.8664], ["O", 0.1563, 0.4746, 0.8812], ["O", 0.2844, 0.5235, 0.7353], ["Ge", 0.9283, 0.032, 0.659], ["Ge", 0.2826, 0.1294, 0.9136], ["Si", 0.9381, 0.9497, 0.8791], ["O", 0.9139, 0.0923, 0.4811], ["O", 0.3751, 0.9546, 0.0043], ["Si", 0.1114, 0.5819, 0.5132], ["O", 0.7919, 0.5703, 0.487], ["O", 0.425, 0.7002, 0.8483], ["O", 0.597, 0.2662, 0.649], ["O", 0.199, 0.6624, 0.8395], ["Ge", 0.5315, 0.1465, 0.4664], ["O", 0.2201, 0.8174, 0.966], ["Ge", 0.8456, 0.3361, 0.8601], ["O", 0.5588, 0.0113, 0.6207], ["O", 0.6354, 0.7587, 0.5282], ["O", 0.4174, 0.1451, 0.9349], ["Si", 0.6237, 0.265, 0.6041]]}, "definitions": "The barrier for holes is the channel's valence edge less the insulator's, and that for electrons is the insulator's conduction edge less the channel's. By our own rule, the glass's valence edge passes over one filled level for every 20 anions, which in oxides usually puts it 0.2 to 0.7 eV under the highest, and with nitrogen can put it further. Its conduction edge passes over up to as many empty levels that are spread over fewer than ten atoms.", "notes_on_the_results": {"caveats": ["The channel has next to no gap in this calculation, and any that the real one has would lower the barrier for electrons."]}, "run_times": ["r²SCAN and HSE06 on the channel's crystal in our DFT code (8 atoms): 55 s on 16 vCPUs (Intel Xeon).", "melt, quench and vibrations of the glass with PET-MAD, 6 runs (111 atoms): 1,515 to 1,641 s each on 4 vCPUs (AMD EPYC).", "r²SCAN relaxation of the glass in our DFT code, 6 runs (111 atoms): 100 to 684 s each on 16 vCPUs (AMD EPYC).", "levels of the glass in our DFT code, once with HSE06 and twice with dielectric-dependent PBE0, 6 runs (111 atoms): 326 to 715 s each on 16 vCPUs (AMD EPYC, Intel Xeon).", "melt and quench of the insulator on the channel with PET-MAD, 10 runs (254 atoms): 689 to 1,844 s each on 16 vCPUs (AMD EPYC, Intel Xeon).", "r²SCAN relaxation of the stack in our DFT code, 10 runs (254 atoms): 304 to 1,324 s each on 16 vCPUs (AMD EPYC, Intel Xeon)."]}